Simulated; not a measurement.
{"formula": "Ti8TaNb2", "space_group": "C2/m", "property": "Bader charges", "method": {"name": "r²SCAN, with Bader's analysis of the density", "program": "our DFT code", "known_error": "In our tests on over 100 crystals, our DFT code's and VASP's mean charges of an element differed by 0.01 e in the median, and by about 0.3 e at most, in perchlorates, where our DFT code's match a calculation with all the electrons."}, "notes": ["Sites are numbered by element in the order of the structure's list, and are given only where an element's atoms differ by 0.05 e or more.", "A Bader charge is not an oxidation state: in a salt it's usually smaller, and in an alloy it also counts how the atoms share the space.", "Our own script averages the atoms' charges, and gives any maximum of the density on a bond between two like atoms of a non-metal or metalloid to those atoms.", "Electrons between the atoms, as in an electride, count as an atom's unless the density has a maximum there.", "The values leave out spin–orbit coupling.", "The remaining notes are on the crystal's structure and ground state.", "r²SCAN can give a metal moments that are too large, or that the real one lacks, and can choose the wrong order."], "caution": "The crystal's structure or ground state is in some doubt; see the notes after the results.", "structure": {"cell": {"a": 13.869, "b": 4.59, "c": 6.911, "beta": 118.59}, "sites": [["Ti", "4i", 0.099, 0, 0.4586], ["Ti", "4i", 0.1761, 0, 0.9098], ["Ti", "4i", 0.3508, 0, 0.8068], ["Ti", "4i", 0.4685, 0, 0.2649], ["Ta", "2a", 0, 0, 0], ["Nb", "4i", 0.2833, 0, 0.3549]], "relaxed_in": "r²SCAN", "starting_structure": "a calculated one from the Alexandria database"}, "values": {"mean_charges_e": {"Ti": 0.58, "Ta": -1.96, "Nb": -1.35}, "charges_of_unlike_sites_e": {"Ti1": 0.54, "Ti2": 0.56, "Ti3": 0.68, "Ti4": 0.56}, "mean_basin_volumes_Å3": {"Ti": 14.1, "Ta": 29.2, "Nb": 25.5}}, "ground_state": {"method": "r²SCAN", "program": "our DFT code", "energy_above_hull_meV_per_atom": 77, "magnetic_order": "ferrimagnetic", "kind_of_order_is_decided_in_this_method": false}, "notes_on_the_results": {"notes": ["The remaining notes are on the crystal's structure and ground state.", "The magnetic order is undecided, since the lowest states are too close to rank with confidence."]}, "run_times": {"this_property": ["Our DFT code, r²SCAN single point with Bader charges (11 atoms, 576 k-points, spin-polarised): 90 s on 16 vCPUs (AMD EPYC)."]}}